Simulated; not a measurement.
{"formula": "Fe2BP3O12", "space_group": "P6_3/m", "property": "relaxed structure and ground state", "method": {"name": "r²SCAN+U (U = 2.5 eV on Fe)", "program": "dft", "in_general": "The crystal is relaxed with density functional theory in a plane-wave PAW code, using r²SCAN+U, with spin. That is r²SCAN, a meta-GGA functional, with Dudarev's U of 1.4 eV on Ti, 1 eV on V, 1 eV on Cr, 1.7 eV on Mn, 2.5 eV on Fe, 2.3 eV on Co, 2.4 eV on Ni, 2.7 eV on Mo and 3 eV on W. DFT starts from a learned potential's guess (PET-MAD or PET-OMat) where that lies near the starting structure, and from the starting structure too where the guess goes far. A few collinear magnetic orders are tried wherever a moment survives, and the relaxation keeps the starting symmetry unless such an order, or an order of the orbitals, lowers it. All this is at 0 K, for perfectly ordered crystals, without zero-point energy, spin–orbit coupling or long-range dispersion forces. Each U acts on the metal's d orbitals, made orthogonal to its neighbours' orbitals. Shinagawa et al. fitted the values to oxides' enthalpies and cathodes' voltages (2026, arXiv:2611.35542), and we refitted V's and Fe's to measured enthalpies, since theirs act on other orbitals and are too strong on these. With a U the d electrons can settle in several states. So where a magnetic ion's electrons have a choice of orbitals, or a magnet has little or no gap, the DFT code searches for the lowest state within the cell. Where its orbitals have less symmetry than the crystal, the atoms are free to follow. Bonding puts some charge into orbitals that are formally empty, most often under 0.4 of an electron for each orbital and spin, but up to about 0.75 in those that point at the anions around trivalent or tetravalent Mn or Ni. So a d shell's printed occupations add up to more than its ion's count, by about 0.3 for a divalent ion in an oxide, 1 for a trivalent one, 2 for a tetravalent one, and 2 to 4.5 where it is formally empty.", "caveats": ["The reference energies of O₂, F₂, Cl₂ and each metal with a U, and most values of U, were fitted to measured formation enthalpies, which may have included this crystal's.", "Iron's U was chosen here to suit measured enthalpies, one measured voltage and the measured band gap of Fe₂O₃."]}, "structure": {"cell": {"a": 8.037, "c": 7.44}, "sites": [["Fe", "4f", "1/3", "2/3", 0.0485], ["B", "2a", 0, 0, 0.25], ["P", "6h", 0.3601, 0.0452, 0.25], ["O", "6h", 0.0577, 0.1903, 0.25], ["O", "6h", 0.1251, 0.5219, 0.25], ["O", "12i", 0.1629, 0.7298, 0.5798]], "relaxed_in": "r²SCAN+U (U = 2.5 eV on Fe)", "starting_structure": "a measured one from the Crystallography Open Database", "before_relaxation": {"space_group": "P6_3/m", "cell": {"a": 8.031, "c": 7.409}, "sites": [["Fe", "4f", "1/3", "2/3", 0.0481], ["B", "2a", 0, 0, 0.25], ["P", "6h", 0.3604, 0.045, 0.25], ["O", "6h", 0.0571, 0.1904, 0.25], ["O", "6h", 0.1263, 0.5214, 0.25], ["O", "12i", 0.1624, 0.7282, 0.5797]]}}, "values": {"volume_Å3_per_atom": 11.56, "density_g_per_cm3": 3.25, "formation_energy_eV_per_atom": -2.327, "band_gap_eV": 2.99, "least_direct_gap_eV": 3.01, "magnetic_order": "antiferromagnetic", "net_spin_moment_μB_per_formula_unit": 0.0, "largest_atomic_spin_moment_μB": 4.02}, "measured": ["Measured at an unlisted temperature: a = 8.031 Å and c = 7.409 Å (Zhang et al., Journal of Solid State Chemistry, 2010; COD 1563586). The relaxed volume is 0.6% larger. In the measured cell, the relaxed fractional coordinates put every atom within 0.02 Å of its measured place."], "notes_on_the_results": {"notes": ["Relaxed Fe₂BP₃O₁₂: space group P6_3/m, 36 atoms in the primitive cell, 11.56 Å³ per atom, 3.25 g/cm³", "Neighbours: Fe has 6 O (3 at 1.93 and 3 at 2.11 Å) [FeO₆ octahedron, angles 75 to 98°]. B has 3 O at 1.36 Å. P has 4 O (2 at 1.51, 1 at 1.54 and 1 at 1.59 Å). O1 has 1 B at 1.36 Å and 1 P at 1.59 Å (B–O–P 136°). O2 has 1 P at 1.54 Å and 2 Fe at 2.11 Å. O3 has 1 P at 1.51 Å and 1 Fe at 1.93 Å (P–O–Fe 142°). The shortest Fe–Fe distance is 3.00 Å.", "Formation energy: −2.327 eV per atom, from Fe's fitted energy, α-rhombohedral B (space group R-3m), black P (space group Cmce; measured enthalpies usually start from red P or else from white P, which lies higher) and O₂'s fitted energy.", "Magnetism: antiferromagnetic, with no net moment. Spins are opposed in all of the Fe–Fe pairs at 3.00 Å. The spins form alternating (111) layers, 1.8 Å apart. The moments within atomic spheres, whose radii are about 0.4 of each atom's shortest bond and so grow with it, are Fe ±4.02, O3 ±0.08 μB.", "This is the lowest state found from 12 collinear starts. On the structure relaxed from parallel spins, rougher runs with fewer k-points give the states these energies in meV per Fe, by the share of Fe–Fe pairs that are opposed: this order (all at 3.00 Å, all at 4.44 Å and none at 4.70 Å), −10.1; none at 3.00 Å, all at 4.44 Å and half at 4.70 Å, −8.8; none at 3.00 Å, none at 4.44 Å and all at 4.70 Å, −7.9; all at 3.00 Å, all at 4.44 Å and 1/3 at 4.70 Å, −7.6; parallel, 0. With the full k-points, and relaxed only where that promised a gain, this state lies 10.0 meV per Fe below parallel spins. Relaxing this order promised next to no gain, so its structure is the one to which the parallel start relaxed. The list leaves out further states, from −5.3 up.", "Occupations of the d shells' natural orbitals, out of 1 for each spin, with U = 2.5 eV on Fe: Fe, majority 1.00, 0.99 × 4 and minority 0.22 × 2, 0.09 × 2, 0.08.", "Band gap (r²SCAN+U): 2.99 eV, indirect, from L to Γ. The least direct gap is 3.01 eV, at a point near k = (0.33, 0, 0.44). Here k is in the reciprocal axes of the conventional cell."]}, "run_times": {"this_calculation": ["The learned potential PET-OMat, first guess at the structure, which DFT may not use (36 atoms): 12 s on 4 vCPUs (AMD EPYC).", "r²SCAN+U single point, 5 runs (36 atoms, 3×3×3 k-mesh, spin-polarised): from 14 s to 30 s (light settings) on 4 vCPUs, summing to 1.8 min.", "r²SCAN+U single point, 12 runs (spin-polarised): from 8 s (36 atoms, 3×3×3 k-mesh, light settings) to 34 s (72 atoms, 32 k-points, light settings) on 16 vCPUs (AMD EPYC), summing to 3.6 min.", "r²SCAN+U relaxation (36 atoms, 3×3×3 k-mesh, spin-polarised, 7 steps): 15 s on 16 vCPUs (AMD EPYC).", "r²SCAN+U single point (36 atoms, 3×3×3 k-mesh, light settings): 16 s on 4 vCPUs (AMD EPYC).", "r²SCAN+U single point with band energies, 2 runs (36 atoms, 5×5×5 k-mesh, spin-polarised): 30 s (bands at 36 k-points) and 34 s (bands at 52 k-points) on 16 vCPUs (AMD EPYC).", "Together these used 88 vCPU-minutes."]}}